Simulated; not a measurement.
{"formula": "Cs2MnV2O6Br2", "space_group": "Cmm2", "property": "piezoelectric response", "method": {"name": "r²SCAN+U (U = 1.7 eV on Mn and 1 eV on V), from the Berry phases and stresses of strained cells, the Born charges and the vibrations at Γ, at 0 K", "program": "dft", "known_error": "In our tests of r²SCAN on three crystals like wurtzite, d₃₃ was 2 to 20% from the measured one, and a soft crystal's coefficients, or those whose electrons' and atoms' parts largely cancel, can be much further off; none of those tests was on a magnet."}, "notes": ["The coefficients are the independent ones of one domain, in Voigt's notation, with x along a and y in the plane of a and b. e is for a held strain, and d for a free crystal. Both change sign in the inverted crystal.", "The remaining notes are on the crystal's structure and ground state.", "In our tests on oxides of divalent Mn or Ni, the gap in r²SCAN with a U was mostly too narrow, by up to 1.8 eV.", "r²SCAN+U can choose the wrong magnetic order, or give one to a crystal that really has none."], "values": {"largest_longitudinal_e_C_per_m2": null, "largest_longitudinal_d_pC_per_N": null, "largest_shear_d_pC_per_N": null, "size_of_hydrostatic_d_pC_per_N": null, "largest_longitudinal_g_mV_m_per_N": null, "largest_thickness_coupling_k2_percent": null, "largest_shear_thickness_coupling_k2_percent": null, "largest_clamped_film_e31f_C_per_m2": null, "largest_harvesting_figure_GPa": null, "e_C_per_m2": null, "d_pC_per_N": null}, "structure": {"cell": {"a": 5.671, "b": 17.862, "c": 5.724}, "sites": [["Cs", "4e", 0, 0.3656, 0], ["Mn", "2a", 0, 0, 0.467], ["V", "4e", 0, 0.1999, 0.4943], ["O", "4c", 0.25, 0.25, 0.3833], ["O", "4e", 0, 0.1117, 0.3972], ["O", "4e", 0, 0.2018, 0.7769], ["Br", "2a", 0, 0, 0.9275], ["Br", "2b", 0, 0.5, 0.4745]], "relaxed_in": "r²SCAN+U (U = 1.7 eV on Mn and 1 eV on V)", "starting_structure": "a calculated one from the Materials Project"}, "ground_state": {"method": "r²SCAN+U", "program": "dft", "energy_above_hull_meV_per_atom": 11, "magnetic_order": "antiferromagnetic"}, "notes_on_the_results": {"notes": ["No reliable coefficients were found. With the atoms free, the lowest eigenvalue of the elastic constants, which counts a shear's constant twice, is −0.2 GPa. That rests on the vibration at 25 cm⁻¹, a small error in which would change it greatly, so the calculation can't tell whether the crystal is mechanically stable. The lowest eigenvalue belongs to the strain ε₅, with x along a and y in the plane of a and b. What the strained cells gave in r²SCAN+U follows. Those numbers are for a cell that is held in this shape, and don't count as results. Elastic constants, with the atoms free and no field: C₁₁ = 68.4, C₁₂ = 32.1, C₁₃ = 15.0, C₂₂ = 89.0, C₂₃ = 28.9, C₃₃ = 19.4, C₄₄ = 15.9, C₅₅ = −0.1 and C₆₆ = 19.9 GPa. Piezoelectric stress coefficients, with x along a and y in the plane of a and b: e₁₅ = −0.88, e₂₄ = 0.14, e₃₁ = −0.16, e₃₂ = −0.45 and e₃₃ = 0.59 C/m²."]}, "run_times": {"this_property": ["r²SCAN+U finite-difference Γ-point phonons with their ground state (26 atoms, 32 k-points, spin-polarised): 13 min on 16 vCPUs (AMD EPYC).", "r²SCAN+U single point with Berry-phase polarisation, 54 runs (26 atoms, spin-polarised): from 12 s (3×3×3 k-mesh) to 60 s (48 k-points) on 16 vCPUs (AMD EPYC), summing to 36 min.", "HSE06 single point (26 atoms, 12 k-points, spin-polarised): 73 s on 16 vCPUs (AMD EPYC).", "HSE06 DFPT permittivity and Born charges with their ground state (26 atoms, 12 k-points, further k-points of its own for the field's response, spin-polarised): 9.5 min on 32 vCPUs (AMD EPYC).", "Together these used 18 vCPU-hours."]}}